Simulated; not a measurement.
{"material": "amorphous Ge₃₆Si₂₇Te₃₇", "nominal_atomic_percent": {"Ge": 36.0, "Si": 27.0, "Te": 37.0}, "how_its_cells_were_made": "A learned potential (a NEP) cooled 6 melts of about 100 atoms (starting temperature 1200 K) at 0.7 K/ps, under 0.3 GPa, and another, PET-MAD, annealed them. VASP, in r²SCAN+rVV10 without spin, then relaxed each glass's atoms and volume at 0 K. The melts were cooled under a load, which was chosen to bring six trial glasses near their measured densities. So fast a quench leaves more disorder than a real glass has, and the composition may really crystallise or unmix.", "cell": "Number 2 of 6. One cell's values scatter about the glass's.", "atoms_in_the_cell": {"Ge": 36, "Si": 27, "Te": 37}, "structure": {"method": "A learned potential's quench, last relaxed in r²SCAN+rVV10 by our DFT code.", "cubic_cell_side_angstrom": 14.237, "positions_angstrom": {"Ge": [[11.97, 10.66, 10.7], [2.76, 9.36, 11.51], [3.07, 3.59, 13.11], [10.56, 6.73, 13.55], [9.71, 7.95, 4.93], [12.0, 5.16, 3.67], [10.01, 0.02, 10.49], [4.32, 10.94, 10.43], [9.23, 3.76, 1.09], [9.1, 2.41, 13.25], [7.16, 5.02, 0.45], [3.31, 11.45, 0.7], [5.49, 5.06, 2.37], [2.41, 4.01, 6.88], [3.35, 4.31, 1.37], [3.37, 7.47, 10.04], [13.8, 6.67, 6.66], [12.79, 7.66, 1.32], [3.21, 8.11, 7.65], [2.97, 5.19, 10.79], [0.59, 13.04, 8.95], [11.65, 13.59, 0.97], [2.35, 12.33, 7.37], [5.93, 8.27, 0.12], [7.08, 0.84, 12.95], [4.98, 13.09, 13.85], [8.1, 6.62, 12.87], [1.9, 13.08, 3.51], [8.83, 2.85, 3.33], [0.15, 14.22, 13.83], [3.85, 10.49, 8.02], [10.82, 5.64, 1.57], [1.11, 13.08, 11.49], [0.6, 6.79, 0.14], [5.32, 7.19, 6.4], [12.09, 7.22, 4.96]], "Si": [[13.55, 5.4, 8.66], [11.04, 14.11, 4.65], [6.47, 3.27, 3.69], [2.09, 1.63, 6.34], [11.14, 14.04, 8.37], [12.15, 1.82, 5.32], [11.15, 3.96, 10.82], [12.21, 5.62, 12.1], [6.39, 10.0, 11.14], [11.86, 3.75, 8.57], [5.02, 6.89, 3.91], [9.11, 0.5, 3.5], [10.63, 3.55, 4.83], [1.72, 1.22, 3.97], [0.46, 1.01, 7.99], [13.83, 2.13, 3.7], [0.03, 4.43, 3.57], [12.47, 1.65, 7.65], [7.9, 9.95, 7.54], [9.83, 13.36, 6.52], [1.43, 4.43, 9.07], [4.64, 4.91, 7.07], [1.45, 5.58, 2.06], [12.55, 12.19, 8.86], [3.18, 2.09, 2.32], [1.15, 5.39, 5.39], [9.66, 11.07, 6.47]], "Te": [[8.5, 10.58, 9.9], [13.42, 8.93, 3.55], [7.63, 14.12, 5.52], [5.93, 8.98, 2.75], [5.48, 1.11, 2.73], [1.05, 2.18, 10.15], [8.36, 7.48, 7.16], [0.68, 8.81, 7.54], [3.96, 11.45, 3.26], [4.01, 0.13, 7.05], [13.99, 4.45, 13.46], [5.12, 4.28, 9.5], [5.81, 3.34, 13.01], [12.21, 12.38, 3.3], [5.97, 7.55, 10.67], [5.89, 11.05, 6.51], [7.54, 0.71, 10.27], [6.86, 10.72, 13.53], [3.83, 13.34, 11.3], [8.77, 6.8, 2.76], [9.81, 4.25, 7.15], [13.01, 7.22, 10.34], [8.65, 4.31, 11.25], [11.33, 9.19, 14.06], [11.46, 1.74, 12.03], [3.23, 8.84, 14.11], [0.44, 10.54, 11.98], [8.9, 13.57, 1.3], [6.24, 3.15, 6.21], [11.89, 10.26, 7.27], [10.53, 12.36, 12.2], [0.72, 12.06, 1.27], [12.39, 1.93, 1.63], [2.41, 7.19, 3.93], [2.75, 0.84, 0.09], [9.27, 10.34, 4.1], [0.45, 12.24, 5.52]]}}, "density": {"method": "The volume that VASP's r²SCAN+rVV10 gave after the learned potential's quench.", "known_error": "It was about 4% under the measured density in 32 chalcogenide glasses and films.", "g_per_cm3": 4.66}, "thermal_conductivity": {"method": "Calculated by the harmonic theory of Allen and Feldman, in r²SCAN+rVV10 without spin, by our plane-wave PAW DFT code. That relaxed the cell's atoms again at its volume, to 0.003 eV/Å, and found its force constants by perturbation theory, at 300 eV and Γ. They were interpolated to 4×4×4 wavevectors. The long-ranged forces of the Born charges are left out in this cell, where the filled and empty levels at that k-point, which may be a defect's, lie within 0.5 eV, and the levels there are smeared by 0.05 eV. A mode's diffusivity sums its couplings to the others by the heat flux, and we gave that sum's delta function a Gaussian's standard deviation of 0.48 meV, which is four spacings of the lower half of the modes. The modes have Bose–Einstein statistics, and the structure is frozen at every temperature. Anharmonicity, the long free paths of sound waves, any electrons' heat and a film's interfaces are left out.", "known_error": "It usually reads low, and it failed its check on changes. For about 35 chalcogenide glasses and films at room temperature, it gave a median of about 0.75 of the measured value, and 0.6 to 1.15 for eight in ten. Most bulk selenides read about 0.7, as did Ge₂Sb₂Te₅, the best-measured film, while one laboratory's films and two Te-rich glasses mostly read high. It followed the changes among bulk Ge–Ga–Se glasses, but among like tellurides it did worse than assuming none. Other temperatures are unchecked, and many such glasses soften or crystallise below 600 K.", "at_300_k_w_per_m_k": 0.163, "along_x_y_and_z_at_300_k_w_per_m_k": [0.167, 0.147, 0.177], "by_temperature_w_per_m_k": {"100 K": 0.145, "150 K": 0.155, "200 K": 0.16, "250 K": 0.162, "300 K": 0.163, "400 K": 0.165, "500 K": 0.165, "600 K": 0.166}}, "run_times": ["r²SCAN+rVV10 relaxation, perturbation theory and Allen–Feldman sums in our DFT code (100 atoms): 809 s on 16 vCPUs (AMD EPYC)."]}